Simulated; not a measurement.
{"formula": "Ca2H3B5O11", "space_group": "C2", "property": "Bader charges", "method": {"name": "r²SCAN, with Bader's analysis of the density", "program": "our DFT code", "known_error": "In our tests on over 100 crystals, our DFT code's and VASP's mean charges of an element differed by 0.01 e in the median, and by about 0.3 e at most, in perchlorates, where our DFT code's match a calculation with all the electrons."}, "notes": ["Sites are numbered by element in the order of the structure's list, and are given only where an element's atoms differ by 0.05 e or more.", "A Bader charge is not an oxidation state: in a salt it's usually smaller, and in an alloy it also counts how the atoms share the space.", "Our own script averages the atoms' charges, and gives any maximum of the density on a bond between two like atoms of a non-metal or metalloid to those atoms.", "The remaining notes are on the crystal's structure and ground state.", "The gap in r²SCAN is typically 20 to 30% too narrow, by our tests."], "structure": {"cell": {"a": 10.096, "b": 7.736, "c": 6.181, "beta": 126.83}, "sites": [["Ca", "4c", 0.2108, 0, 0.9283], ["H", "2a", 0, 0.7306, 0], ["H", "4c", 0.0027, 0.6964, 0.2802], ["B", "2b", 0, 0.3835, 0.5], ["B", "4c", 0.0708, 0.2081, 0.2514], ["B", "4c", 0.23, 0.4679, 0.4787], ["O", "2a", 0, 0.1169, 0], ["O", "4c", 0.0575, 0.289, 0.7445], ["O", "4c", 0.0782, 0.7278, 0.9075], ["O", "4c", 0.1466, 0.0741, 0.468], ["O", "4c", 0.1436, 0.496, 0.5812], ["O", "4c", 0.1944, 0.3366, 0.3036]], "relaxed_in": "r²SCAN", "starting_structure": "a calculated one from the Open Quantum Materials Database"}, "values": {"mean_charges_e": {"Ca": 1.68, "H": 0.6, "B": 2.43, "O": -1.57}, "charges_of_unlike_sites_e": {"H1": 0.64, "H2": 0.57, "O1": -1.63, "O2": -1.63, "O3": -1.3, "O4": -1.63, "O5": -1.63, "O6": -1.64}, "mean_basin_volumes_Å3": {"Ca": 12.2, "H": 2.1, "B": 1.3, "O": 14.2}}, "ground_state": {"method": "r²SCAN", "program": "our DFT code", "energy_above_hull_meV_per_atom": 5, "magnetic_order": "none"}, "run_times": {"this_property": ["Our DFT code, r²SCAN single point with Bader charges (21 atoms, 192 k-points): 26 s on 16 vCPUs (Intel Xeon)."]}}